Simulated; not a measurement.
{"formula": "CdZn2S3", "space_group": "Cc", "property": "point defect", "of": {"defect": "Cd on Zn's site", "site": ["Zn", "4a", 0.0017, 0.2547, 0.5038]}, "method": {"name": "DD-RSH-CAM supercell at one k-point, with the atoms held where r²SCAN left them after a search in PBEsol, and corrected for its size", "program": "VASP 6.6.1, with our DFT code for the band gap and the permittivities, and pydefect 0.10.1 for the correction", "known_error": "This sort of defect wasn't checked systematically, but donors' levels deeper than 0.1 eV were 0.4 eV from measured ones on average, and anion vacancies' 0.2 eV."}, "notes": ["An electron that might trap itself beside it wasn't sought. Only the nearest neighbours are listed, so longer bonds may be left out.", "The remaining notes are on the crystal's structure and ground state.", "The gap in r²SCAN is typically 20 to 30% too narrow, by our tests."], "values": {"host_band_gap_eV": 3.47, "stable_charges": [0], "transition_levels": []}, "structure": {"cell": {"a": 6.787, "b": 11.804, "c": 6.76, "beta": 109.08}, "sites": [["Cd", "4a", 0, 0.0869, 0], ["Zn", "4a", 0.0004, 0.417, 0.0028], ["Zn", "4a", 0.0017, 0.2547, 0.5038], ["S", "4a", 0.1053, 0.4185, 0.3696], ["S", "4a", 0.1357, 0.2625, 0.8717], ["S", "4a", 0.1386, 0.0947, 0.3946]], "relaxed_in": "r²SCAN", "starting_structure": "a calculated one from the Alexandria database"}, "ground_state": {"method": "r²SCAN", "program": "our DFT code", "energy_above_hull_meV_per_atom": 10, "magnetic_order": "none"}, "notes_on_the_results": {"notes": ["Charges from +2 to −2 were calculated, in a supercell of 48 atoms whose images lie 10.3 Å apart. There, at one mean-value k-point, away from Γ, VASP relaxed 16 defect structures with PBEsol, and then, with r²SCAN, the best at each charge that the defect held. A relaxation stops, often at its first step in the second functional, once it is predicted to gain under 4 meV more in the first or 8 meV in the second, and that gain is counted. One that runs out of steps may have up to 50 meV left. The size correction (after Kumagai and Oba) uses a static permittivity of 8.8 to 8.9 by axis. Of two sites it is on the one that is lowest at a charge of 0, by 0.03 eV in PBEsol. Its other charges were started only there, and on another site its levels may differ.", "VASP then ran DD-RSH-CAM on two of the defect's structures and on the perfect cell, with the atoms held. Those are the states that were stable in r²SCAN or might become so, and the hybrid hasn't tested any other charge. The valence-band top is the perfect cell's highest level, moved by r²SCAN's step from its k-point to the true top, and the gap of 3.5 eV is DD-RSH-CAM's by our DFT code. DD-RSH-CAM's share of exact exchange falls from 100% at short range to 18% at long range, which is the inverse of the crystal's electronic permittivity, and is half way between at 0.4 Å.", "The defect is neutral at every Fermi level, with no level found in the gap. No positive state was found to be stable in the gap (though the crossing (+2/0) lies only 0.12 eV inside the valence band). No negative state was found to be stable in the gap.", "Counting from the valence-band top, the study from r²SCAN's energies, in HSE06's gap of 2.8 eV, has no level in the gap.", "At a charge of 0, it has 4 S at 2.49 to 2.52 Å, where Zn had 4 S at 2.33 to 2.36 Å."]}, "run_times": {"this_property": ["Our DFT code, r²SCAN DFPT permittivity and Born charges with their ground state (12 atoms, 4×4×4 k-mesh, further k-points of its own for the field's response): 38 s on 16 vCPUs (AMD EPYC).", "Our DFT code, RPA@r²SCAN dielectric matrix at one q-point with its ground state (12 atoms, 3 k-points, 1,068 empty bands, 150 eV screening cutoff): 36 s on 16 vCPUs (AMD EPYC).", "Our DFT code, DD-RSH-CAM single point (12 atoms, 36 k-points): 40 s on 16 vCPUs (AMD EPYC).", "Our DFT code, r²SCAN single point (12 atoms, 36 k-points): 7 s on 4 vCPUs (AMD EPYC 9R45).", "Our DFT code, HSE06 single point (12 atoms, 36 k-points): 59 s on 16 vCPUs (AMD EPYC).", "Our DFT code, r²SCAN single point with band energies (12 atoms, 80 k-points, bands at 4 k-points): 21 s on 4 vCPUs (AMD EPYC).", "Our DFT code, r²SCAN DFPT Γ-point phonons, permittivity and Born charges with their ground state (12 atoms, 4×4×4 k-mesh, further k-points of its own for the field's response): 87 s on 16 vCPUs (AMD EPYC).", "pydefect, finite-size charge corrections, 14 runs: 2 to 3 s each on 4 vCPUs, summing to 29 s.", "Its runs, timed or not, include those on the perfect crystal, and the semilocal search for the defect's structures."]}}